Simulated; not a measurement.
{"subject": "A step of wet etching: the Si–N bond of Si(NH₂)₃–NHSiF₃, attacked in water by F⁻, with 3 further water molecules", "context": "The cluster is a free molecule that stands for one site of silicon nitride, with no lattice to hold it. The etchant is met in ammonium fluoride and buffered HF. Clusters and etchants are crossed systematically, so this needn't be a workable etch, and one step's rate isn't a film's etch rate.", "cluster_smiles": "N[Si:1](N)(N)[NH:2][Si](F)(F)F", "etchant_smiles": "[F-:3]", "numbered_atoms": "1 is the centre, 2 leaves it, and 3 or an atom like it attacks. Protons on N, O, S and halogens are free to move, so the names are of the starting forms.", "total_charge": -1, "method": {"search": "A learned potential (OrbMol-v2), with a correction for the solvent that we fitted to DFT, searched at random for the complexes, intermediates and saddles, with protons passing directly or by way of the other molecules. It kept only paths on which the named etchant breaks the named bond, though a water may bind the centre too, and which leave the cluster's other bonds whole. So an attack by another of the molecules, on another bond or on a capping group may be faster. Most of that search ran on a quicker network that we taught to copy the potential, which then refined the lowest. All structures are closed shells, so no path by way of radicals, or of the solid's own electrons and holes, was searched.", "structures_and_vibrations": "B3LYP-D4 in PySCF, in a C-PCM continuum of water with SMD's radii (but at least 2 Å for metals), then converged the lowest candidates, followed each saddle downhill to both its ends by relaxations in short steps, and gave the vibrations, by differences of its forces. Its basis is def2-SVP on H to F, and def2-TZVP on heavier atoms without the main groups' f functions, with diffuse functions on N, chalcogens and halogens. Every structure, vibration and energy here is from DFT or beyond. ", "energies": "Final energies are single points by PySCF, in the def2-TZVPD basis with density fitting, in SMD's continuum of water at 25 °C, with SMD18's radii for Br and I and at least 2 Å for each metal. Elements past Kr have def2's scalar-relativistic core potentials, and there is no other relativity, no spin–orbit coupling and no counterpoise correction. The second continuum is C-PCM, with 1.2 times the van der Waals radii (1.32 Å for H, and at least 2.4 Å for metals) and no surface tensions. The values in a vacuum are on the same structures. There most ions with two or more negative charges don't bind their last electrons, which only the basis holds in. CCSD(T) is a composite estimate of its basis limit in a vacuum, with ωB97M-V's solvation energy added: Hartree–Fock in quadruple zeta, MP2's correlation extrapolated from triple and quadruple zeta (both by PySCF), and Psi4's DLPNO-CCSD(T) less its local MP2 in triple zeta, with its normal cut-offs, but for a tight one on pairs and looser ones on triples. The bases are jun-cc-pV(n+d)Z for H, B to F and Al to Cl, cc-pwCVnZ for the d block, and aug-cc-pwCVnZ less its highest diffuse shell for the heavier p block, with core potentials from Cu on. The d block's outer cores and the heavier p block's d shells are correlated, and other cores are frozen. On 14 small reactions of ours, the local approximation was 0.014 eV (0.6% of their mean size) from canonical CCSD(T) on average, and at most 0.04 eV (3%), and bound every complex a little too weakly.", "charges_and_bond_orders": "Charges, Wiberg's bond orders (both in intrinsic atomic orbitals) and frontier levels are ωB97M-V's in SMD. Atoms are numbered by their lines in that point's own structure, and angles are in degrees.", "free_energies": "A free energy adds to each method's energy the zero-point and thermal terms of a rigid rotor and harmonic oscillator, with Grimme's free-rotor entropy for soft modes, at 1 mol/L. Each state is the lowest arrangement that was found for it, with no symmetry number or entropy of conformers, so values are for one bond. Changes of conformer and of hydrogen bonds, the moves of protons away from an intermediate's centre or within the reactants' and products' complexes, and a metal's uptake of water are all taken to be fast.", "barriers_and_rates": "The barrier is the largest rise in free energy along the path, from the separate reactants, their complex, or any intermediate that is reached before that rise's top. B3LYP-D4, with estimated thermal terms, judges which minima off the path are so reached. But where such a minimum seemed deep enough to raise the barrier, and its way in lay within about 30 kJ/mol of that top, ωB97M-V at 25 °C settles it for all methods. Every method's barrier is along the path that is lowest by ωB97M-V, which needn't be its own lowest. Rates are Eyring's, with no tunnelling or recrossing. The continuum is that of pure water at 25 °C at every temperature, which is a rough stand-in for a hot or concentrated bath, and its own entropy is counted in the energy. Bringing molecules together costs a gas's entropy here, so a barrier from the separate reactants probably grows too fast with temperature, by roughly 15 kJ/mol in 100 K, and these rates give no reliable activation energy."}, "known_errors": "These calculations missed their check against measurements, in every method. On 31 measured rates of molecules in water, ωB97M-V's barriers are 13 kJ/mol (17%) off on average, which is over a hundredfold in rate. It orders 49 of 53 clearly different pairs of molecules' rates rightly, but its differences are about as far off as the measured ones are large. Against 19 etch rates of Si, Ge and their compounds, each taken as one site's barrier, it's 27 kJ/mol (30%) off, and orders only 16 of 21 clear pairs rightly, so it doesn't predict selectivities. Its 22 activation energies are 30 kJ/mol (51%) too low on average. No molecule tested an oxidation, fluoride's attack on Si, or any bond of Si or Ge but Si–O, and nothing tested HfO₂, ZrO₂, a low-k film or any III–V compound but AlN. For Si–N bonds, ωB97M-V's barriers are 38 kJ/mol (40%) too low on average against six etch rates of silicon nitride, and they wrongly make it faster than silica in dilute HF. In our own tests, three new searches in place of the one, with an earlier and less thorough way of following them up, moved 102 barriers by 4 kJ/mol (6%) on average, 13 of them by over 10, and by at most 26. Converging and vibrating the structures again in a triple-zeta basis on every atom moved 21 smaller cases' barriers by 1.2 kJ/mol (1.4%) on average, and by at most 4. The forces leave out the grid's response. Adding it, on a finer grid, moved 34 structures' free energies by 0.3 kJ/mol on average (0.4% of a typical barrier), and by at most 3.", "separate_reactants": {"about": "The zero of every level is the cluster alone at 1 mol/L, and the etchant together with its waters at 1 mol/L, each in the continuum.", "cluster": {"centre": "Si2", "centre's_charge": 1.75, "centre's_neighbours": [{"atoms": "Si2–N5", "group": "NH(Si), which leaves", "length_ang": 1.757, "bond_order": 0.67, "charge": -1.23, "hydrogen_bonds_accepted": 0}, {"atoms": "Si2–N1", "group": "NH₂", "length_ang": 1.707, "bond_order": 0.84, "charge": -1.05, "hydrogen_bonds_accepted": 0, "angle_from_the_leaving_atom": 119}, {"atoms": "Si2–N3", "group": "NH₂", "length_ang": 1.72, "bond_order": 0.79, "charge": -1.05, "hydrogen_bonds_accepted": 0, "angle_from_the_leaving_atom": 101}, {"atoms": "Si2–N4", "group": "NH₂", "length_ang": 1.71, "bond_order": 0.83, "charge": -1.05, "hydrogen_bonds_accepted": 0, "angle_from_the_leaving_atom": 103}], "highest_filled_eV": -9.478, "lowest_empty_eV": 0.656}, "etchant_with_its_waters": {"molecules": "F⁻ + 3 H₂O", "highest_filled_eV": -11.043, "imaginary_modes_counted_as_real_per_cm": ["44i"]}}, "mechanism": "associative: the centre takes a new group, and the bond breaks afterwards", "lowest_path_found": [{"point": "the reactants' complex", "molecules": "Si₂H₇N₄F₃ + F⁻ + 3 H₂O", "free_energy_at_25_C_kJ_per_mol": {"ωB97M-V": 25.4, "PBE0-D3(BJ)": 21.2, "r²SCAN-D4": 18.1, "LC-ωPBE-D3(BJ)": 28.1, "ωB97M-V in C-PCM": 30.7}, "energy_without_thermal_terms_by_ωB97M-V_kJ_per_mol": -45.0, "centre": "Si2", "centre's_charge": 1.76, "centre's_neighbours": [{"atoms": "Si2–N5", "group": "NH(Si), which leaves", "length_ang": 1.742, "bond_order": 0.71, "charge": -1.24, "hydrogen_bonds_accepted": 0}, {"atoms": "Si2–N1", "group": "NH₂", "length_ang": 1.722, "bond_order": 0.79, "charge": -1.03, "hydrogen_bonds_accepted": 1, "angle_from_the_leaving_atom": 114}, {"atoms": "Si2–N3", "group": "NH₂", "length_ang": 1.716, "bond_order": 0.82, "charge": -1.04, "hydrogen_bonds_accepted": 0, "angle_from_the_leaving_atom": 103}, {"atoms": "Si2–N4", "group": "NH₂", "length_ang": 1.728, "bond_order": 0.78, "charge": -1.02, "hydrogen_bonds_accepted": 1, "angle_from_the_leaving_atom": 105}], "imaginary_modes_counted_as_real_per_cm": ["12i"]}, {"point": "saddle 1", "what": "Between the two ends of its descents, Si2–F10 forms.", "unstable_mode_per_cm": "132i", "that_mode_mostly_changes": ["Si2–F10"], "free_energy_at_25_C_kJ_per_mol": {"ωB97M-V": 52.8, "PBE0-D3(BJ)": 57.0, "r²SCAN-D4": 48.9, "LC-ωPBE-D3(BJ)": 59.8, "ωB97M-V in C-PCM": 56.3}, "energy_without_thermal_terms_by_ωB97M-V_kJ_per_mol": -17.8, "centre": "Si2", "centre's_charge": 1.73, "centre's_neighbours": [{"atoms": "Si2–N5", "group": "NH(Si), which leaves", "length_ang": 1.788, "bond_order": 0.64, "charge": -1.22, "hydrogen_bonds_accepted": 0}, {"atoms": "Si2–N1", "group": "NH₂", "length_ang": 1.747, "bond_order": 0.74, "charge": -1.0, "hydrogen_bonds_accepted": 1, "angle_from_the_leaving_atom": 102}, {"atoms": "Si2–N3", "group": "NH₂", "length_ang": 1.737, "bond_order": 0.76, "charge": -1.03, "hydrogen_bonds_accepted": 0, "angle_from_the_leaving_atom": 96}, {"atoms": "Si2–N4", "group": "NH₂", "length_ang": 1.72, "bond_order": 0.82, "charge": -1.04, "hydrogen_bonds_accepted": 0, "angle_from_the_leaving_atom": 99}, {"atoms": "Si2–F10", "group": "F", "length_ang": 2.33, "bond_order": 0.17, "charge": -0.69, "hydrogen_bonds_accepted": 2, "angle_from_the_leaving_atom": 179}]}, {"point": "intermediate 1", "what": "an adduct", "molecules": "Si₂H₇N₄F₄⁻ + 3 H₂O", "free_energy_at_25_C_kJ_per_mol": {"ωB97M-V": 39.7, "PBE0-D3(BJ)": 37.0, "r²SCAN-D4": 32.0, "LC-ωPBE-D3(BJ)": 44.3, "ωB97M-V in C-PCM": 41.0}, "energy_without_thermal_terms_by_ωB97M-V_kJ_per_mol": -39.1, "centre": "Si2", "centre's_charge": 1.76, "centre's_neighbours": [{"atoms": "Si2–N5", "group": "NH(Si), which leaves", "length_ang": 1.888, "bond_order": 0.52, "charge": -1.23, "hydrogen_bonds_accepted": 0}, {"atoms": "Si2–N1", "group": "NH₂", "length_ang": 1.768, "bond_order": 0.72, "charge": -1.0, "hydrogen_bonds_accepted": 1, "angle_from_the_leaving_atom": 91}, {"atoms": "Si2–N3", "group": "NH₂", "length_ang": 1.765, "bond_order": 0.73, "charge": -1.0, "hydrogen_bonds_accepted": 1, "angle_from_the_leaving_atom": 91}, {"atoms": "Si2–N4", "group": "NH₂", "length_ang": 1.772, "bond_order": 0.71, "charge": -0.99, "hydrogen_bonds_accepted": 1, "angle_from_the_leaving_atom": 92}, {"atoms": "Si2–F10", "group": "F", "length_ang": 1.771, "bond_order": 0.43, "charge": -0.69, "hydrogen_bonds_accepted": 0, "angle_from_the_leaving_atom": 180}]}, {"point": "saddle 2", "what": "Between the two ends of its descents, Si2–N5 breaks.", "unstable_mode_per_cm": "52i", "that_mode_mostly_changes": ["Si2–N5"], "free_energy_at_25_C_kJ_per_mol": {"ωB97M-V": 79.1, "PBE0-D3(BJ)": 76.8, "r²SCAN-D4": 70.6, "LC-ωPBE-D3(BJ)": 91.5, "ωB97M-V in C-PCM": 79.1}, "energy_without_thermal_terms_by_ωB97M-V_kJ_per_mol": 12.0, "centre": "Si2", "centre's_charge": 1.86, "centre's_neighbours": [{"atoms": "Si2–N5", "group": "NH(Si), which leaves", "length_ang": 3.264, "bond_order": 0.03, "charge": -1.28, "hydrogen_bonds_accepted": 1}, {"atoms": "Si2–N1", "group": "NH₂", "length_ang": 1.73, "bond_order": 0.75, "charge": -1.02, "hydrogen_bonds_accepted": 1, "angle_from_the_leaving_atom": 73}, {"atoms": "Si2–N3", "group": "NH₂", "length_ang": 1.708, "bond_order": 0.82, "charge": -1.05, "hydrogen_bonds_accepted": 0, "angle_from_the_leaving_atom": 83}, {"atoms": "Si2–N4", "group": "NH₂", "length_ang": 1.719, "bond_order": 0.78, "charge": -1.02, "hydrogen_bonds_accepted": 1, "angle_from_the_leaving_atom": 72}, {"atoms": "Si2–F10", "group": "F", "length_ang": 1.63, "bond_order": 0.6, "charge": -0.6, "hydrogen_bonds_accepted": 0, "angle_from_the_leaving_atom": 175}]}, {"point": "the products' complex", "molecules": "SiH₇N₃OF⁻ + SiH₂NF₃ + 2 H₂O", "free_energy_at_25_C_kJ_per_mol": {"ωB97M-V": 20.4, "PBE0-D3(BJ)": 21.8, "r²SCAN-D4": 7.8, "LC-ωPBE-D3(BJ)": 29.5, "ωB97M-V in C-PCM": 21.6}, "energy_without_thermal_terms_by_ωB97M-V_kJ_per_mol": -58.1, "centre": "Si2", "centre's_charge": 1.77, "centre's_neighbours": [{"atoms": "Si2–N5", "group": "NH₂(Si), which leaves", "length_ang": 3.736, "bond_order": 0, "charge": -1.08, "hydrogen_bonds_accepted": 1}, {"atoms": "Si2–N1", "group": "NH₂", "length_ang": 1.745, "bond_order": 0.77, "charge": -1.05, "hydrogen_bonds_accepted": 0}, {"atoms": "Si2–N3", "group": "NH₂", "length_ang": 1.767, "bond_order": 0.7, "charge": -1.03, "hydrogen_bonds_accepted": 1}, {"atoms": "Si2–N4", "group": "NH₃", "length_ang": 2.127, "bond_order": 0.32, "charge": -0.78, "hydrogen_bonds_accepted": 0}, {"atoms": "Si2–F10", "group": "F", "length_ang": 1.735, "bond_order": 0.47, "charge": -0.67, "hydrogen_bonds_accepted": 0}, {"atoms": "Si2–O12", "group": "O", "length_ang": 1.62, "bond_order": 0.88, "charge": -1.1, "hydrogen_bonds_accepted": 2}]}], "barrier": {"at_25_C_kJ_per_mol": {"ωB97M-V": 79.1, "PBE0-D3(BJ)": 76.8, "r²SCAN-D4": 70.6, "LC-ωPBE-D3(BJ)": 91.5, "ωB97M-V in C-PCM": 79.1}, "range_over_the_methods_kJ_per_mol": 20.9, "that_range_as_percent_of_ωB97M-V's_barrier": 26, "by_ωB97M-V_it_runs": "from the separate reactants to saddle 2", "its_parts_by_ωB97M-V_kJ_per_mol": {"energy_in_a_vacuum": -54.6, "the_continuum": 66.6, "zero_point_energy": 9.5, "thermal_enthalpy": -3.4, "minus_T_times_entropy": 60.9}, "the_same_rise_by_the_structures'_B3LYP-D4_kJ_per_mol": 86.9}, "rates": [{"celsius": 25, "barrier_by_ωB97M-V_kJ_per_mol": 79.1, "log10_of_the_rate_per_second_with_1_mol_per_L_of_etchant": {"ωB97M-V": -1.1, "PBE0-D3(BJ)": -0.7, "r²SCAN-D4": 0.4, "LC-ωPBE-D3(BJ)": -3.2, "ωB97M-V in C-PCM": -1.1}, "log10_of_the_dilute_rate_constant_from_the_separate_reactants_by_ωB97M-V_L_per_mol_s": -1.1}, {"celsius": 80, "barrier_by_ωB97M-V_kJ_per_mol": 90.2, "log10_of_the_rate_per_second_with_1_mol_per_L_of_etchant": {"ωB97M-V": -0.5, "PBE0-D3(BJ)": -0.1, "r²SCAN-D4": 0.8, "LC-ωPBE-D3(BJ)": -2.3, "ωB97M-V in C-PCM": -0.5}}], "net_reaction": {"about": "That bond's reaction with the neutral reagent, between separate molecules in the continuum with no explicit water, each at 1 mol/L but for water, which is pure. Against eight measured equilibria, ωB97M-V's net reactions are 28 kJ/mol (109%) too favourable for the four in which HF replaces a borate's OH, and 6 (47%) off on average for the rest. Against the NBS tables (Wagman et al., J. Phys. Chem. Ref. Data 11, Suppl. 2, 1982), ωB97M-V in SMD hydrates a lone HF 14 kJ/mol (43%) too weakly, and a water 4 kJ/mol (16%) too strongly, which by itself makes the side with HF too high.", "smiles": "F + N[Si](N)(N)N[Si](F)(F)F >> N[Si](F)(F)F + N[Si](N)(N)F", "free_energy_at_25_C_kJ_per_mol": {"ωB97M-V": -84.9, "PBE0-D3(BJ)": -80.5, "r²SCAN-D4": -87.7, "LC-ωPBE-D3(BJ)": -81.5, "CCSD(T)": -83.6, "ωB97M-V in C-PCM": -85.7}, "energy_without_thermal_terms_by_ωB97M-V_kJ_per_mol": -67.7}, "starts_in_the_search": 8308, "series": ["Si(NH₂)₃ bound to N, in which what changes is the group that leaves", "Si(NH₂)₃–NHSiF₃ with each etchant"], "structures_ang": {"the separate cluster": ["N 0.958 1.540 -1.154", "Si -0.173 0.371 -0.635", "N -1.023 1.132 0.652", "N -0.908 -0.220 -2.062", "N 0.402 -1.086 0.161", "Si 0.631 -1.305 1.794", "F -0.702 -1.359 2.674", "F 1.518 -0.186 2.509", "F 1.370 -2.691 2.084", "H 1.450 2.126 -0.484", "H 1.519 1.382 -1.987", "H -1.227 2.128 0.588", "H -1.792 0.649 1.112", "H -1.236 0.429 -2.774", "H -1.487 -1.055 -2.037", "H 0.701 -1.854 -0.442"], "the reactants' complex": ["N 2.110 -0.102 1.081", "Si 1.400 0.617 -0.313", "N 1.953 2.238 -0.408", "N 1.646 -0.525 -1.586", "N -0.329 0.801 -0.208", "Si -1.153 2.135 0.336", "F -2.718 1.837 0.445", "F -1.029 3.421 -0.603", "F -0.738 2.680 1.782", "F -1.756 -1.543 0.346", "O 0.138 -2.909 -0.904", "O -4.110 -1.034 -0.615", "O -0.216 -1.246 2.506", "H 2.668 -0.948 0.970", "H 2.525 0.500 1.791", "H 1.632 2.848 -1.158", "H 2.926 2.443 -0.185", "H 2.607 -0.814 -1.770", "H 1.189 -0.323 -2.476", "H -0.877 -0.081 -0.150", "H -0.614 -2.466 -0.438", "H 0.716 -2.151 -1.155", "H -4.493 -1.884 -0.872", "H -3.211 -1.258 -0.245", "H 0.579 -0.854 2.079", "H -0.840 -1.382 1.752"], "saddle 1": ["N -0.306 0.031 1.731", "Si 0.556 0.564 0.309", "N -0.181 -0.077 -1.128", "N 2.234 0.912 0.461", "N -0.066 2.229 0.116", "Si -1.406 2.634 -0.768", "F -1.281 2.546 -2.363", "F -1.800 4.168 -0.511", "F -2.750 1.826 -0.445", "F 1.382 -1.600 0.571", "O -2.614 -1.329 1.030", "O -0.621 -3.300 0.406", "O 2.768 -2.157 -1.545", "H -0.570 0.788 2.361", "H 0.154 -0.705 2.264", "H 0.211 0.251 -2.010", "H -0.284 -1.088 -1.178", "H 2.603 1.739 -0.001", "H 2.903 0.149 0.457", "H 0.368 2.976 0.659", "H -2.950 -0.934 0.212", "H -1.812 -0.771 1.269", "H -1.393 -2.722 0.581", "H 0.152 -2.681 0.475", "H 2.478 -1.520 -2.215", "H 2.227 -1.930 -0.737"], "intermediate 1": ["N 1.996 -1.075 1.175", "Si 0.518 -0.790 0.249", "N -1.042 -1.491 0.683", "N 0.655 0.142 -1.252", "N 0.153 0.762 1.260", "Si -1.216 1.652 1.448", "F -0.987 2.959 2.351", "F -2.435 0.884 2.156", "F -1.912 2.232 0.119", "F 0.861 -2.240 -0.708", "O -3.230 -0.769 -0.951", "O 3.993 0.524 0.057", "O -1.572 0.446 -2.854", "H 1.988 -0.776 2.149", "H 2.375 -2.019 1.121", "H -1.377 -1.297 1.625", "H -1.116 -2.493 0.515", "H 1.259 -0.276 -1.959", "H 0.918 1.119 -1.131", "H 1.000 1.277 1.504", "H -2.776 -0.304 -1.688", "H -2.472 -1.011 -0.353", "H 3.267 -0.050 0.442", "H 3.625 0.848 -0.778", "H -0.776 0.342 -2.243", "H -1.697 1.402 -2.939"], "saddle 2": ["N -0.842 0.063 -1.523", "Si -0.638 -1.370 -0.575", "N 0.546 -2.517 -1.023", "N -0.634 -0.918 1.083", "N 1.986 0.494 -0.031", "Si 3.077 -0.208 0.937", "F 2.484 -0.380 2.433", "F 3.582 -1.713 0.589", "F 4.505 0.507 1.231", "F -2.023 -2.197 -0.813", "O 0.416 2.563 0.837", "O -3.292 1.328 -1.060", "O -2.187 1.407 1.541", "H -0.758 -0.078 -2.533", "H -0.181 0.798 -1.261", "H 0.397 -3.075 -1.863", "H 1.525 -2.248 -0.948", "H -0.793 -1.678 1.746", "H 0.215 -0.419 1.353", "H 2.207 0.594 -1.022", "H -0.457 2.188 1.066", "H 0.980 1.782 0.537", "H -2.430 0.876 -1.292", "H -3.272 2.168 -1.541", "H -1.733 0.531 1.437", "H -2.679 1.501 0.696"], "the products' complex": ["N 1.366 0.366 -3.120", "Si 0.751 0.327 -1.488", "N -0.983 0.140 -1.204", "N 0.784 -1.790 -1.697", "N -1.159 0.385 1.722", "Si -2.521 0.233 2.640", "F -3.564 1.450 2.658", "F -3.401 -1.010 2.160", "F -2.189 0.012 4.186", "F 0.586 2.055 -1.466", "O 1.091 -1.679 1.516", "O 1.726 0.178 -0.203", "O 1.449 1.850 1.745", "H 1.892 -0.411 -3.510", "H 1.730 1.249 -3.469", "H -1.447 -0.713 -1.508", "H 1.379 -0.984 0.832", "H 1.745 -2.117 -1.827", "H -1.176 0.249 0.685", "H -1.552 0.936 -1.487", "H 0.257 -1.301 1.846", "H 0.451 -2.226 -0.833", "H -0.377 0.997 1.983", "H 1.564 1.234 0.930", "H 1.368 2.742 1.379", "H 0.230 -2.170 -2.469"]}, "run_times": ["search by a learned potential (OrbMol-v2) plus a model of solvation (26 atoms): 683 s on 32 vCPUs (Intel Xeon).", "convergence of saddles, with the descents to their ends, by B3LYP-D4 in C-PCM water, in PySCF, 2 runs (26 atoms): 536 to 884 s each on 8 vCPUs (AMD EPYC, Intel Xeon).", "relaxation of the lowest candidates by B3LYP-D4 in C-PCM water, in PySCF, 4 runs (16 to 26 atoms): 146 to 595 s each on 8 vCPUs (AMD EPYC, Intel Xeon).", "vibrations by B3LYP-D4 in C-PCM water, in PySCF, 6 runs (16 to 26 atoms): 237 to 1,206 s each on 16 vCPUs (AMD EPYC, Intel Xeon).", "search by a learned potential (OrbMol-v2) plus a model of solvation, 3 runs (10 to 16 atoms): 122 to 170 s each on 16 vCPUs (AMD EPYC, Intel Xeon).", "relaxation of the lowest candidates by B3LYP-D4 in C-PCM water, in PySCF, 4 runs (2 to 11 atoms): 12 to 149 s each on 4 vCPUs (AMD EPYC, Intel Xeon).", "vibrations by B3LYP-D4 in C-PCM water, in PySCF, 4 runs (2 to 11 atoms): 7 to 154 s each on 4 vCPUs (AMD EPYC, Intel Xeon).", "search by a learned potential (OrbMol-v2) plus a model of solvation, 2 runs (2 to 7 atoms): 11 to 131 s each on 4 vCPUs (AMD EPYC).", "def2-TZVPD single points in PySCF, in four functionals in SMD water, and in ωB97M-V also in C-PCM and a vacuum, 10 runs (2 to 26 atoms): 11 to 1,163 s each on 4 vCPUs (AMD EPYC, Intel Xeon)."]}